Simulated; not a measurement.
{"formula": "K3Nb2S11", "space_group": "C2/c", "property": "spin–orbit splittings at the band edges", "method": {"name": "r²SCAN with spin–orbit coupling", "program": "dft", "known_error": "In our tests on 11 semiconductors with no atom heavier than tellurium, r²SCAN's split-off energies were typically 5% under the measured ones (in Carrier and Wei, arXiv:cond-mat/0403409), while its gaps are usually too narrow, and its spin splittings have had only one test against measurement (Sakano et al., arXiv:1205.3005)."}, "notes": ["The bands, and so the gap, were made self-consistent with spin–orbit coupling, with no atom moved.", "The crystal has an inversion, which with time reversal keeps every level twofold, so no band's spins are split.", "Coordinates of k are in the reciprocal axes of the conventional cell.", "The remaining notes are on the crystal's structure and ground state.", "The gap in r²SCAN+rVV10 is typically 20 to 30% too narrow, by our tests."], "values": {"r²SCAN_gap_without_the_coupling_eV": 1.67, "r²SCAN_gap_with_the_coupling_eV": 1.67, "valence_top_at": "zone-boundary point k = (1, 0, 0)", "conduction_bottom_at": "near k = (0.08, 0.42, 0)", "valence_spin_splitting_meV": 0, "valence_spin_splitting_coefficient_α_eV_Å": 0, "conduction_spin_splitting_meV": 0, "conduction_spin_splitting_coefficient_α_eV_Å": 0}, "structure": {"cell": {"a": 35.596, "b": 7.815, "c": 12.116, "beta": 100.7}, "sites": [["K", "8f", 0.0327, 0.1804, 0.0921], ["K", "8f", 0.1173, 0.2742, 0.8297], ["K", "8f", 0.2086, 0.3457, 0.2581], ["Nb", "8f", 0.0818, 0.2017, 0.4259], ["Nb", "8f", 0.1778, 0.2157, 0.5838], ["S", "8f", 0.0381, 0.4446, 0.4281], ["S", "8f", 0.0446, 0.0157, 0.8505], ["S", "8f", 0.0496, 0.3064, 0.5773], ["S", "8f", 0.1051, 0.3297, 0.2684], ["S", "8f", 0.1189, 0.0432, 0.5968], ["S", "8f", 0.1326, 0.4549, 0.5526], ["S", "8f", 0.1399, 0.1406, 0.3536], ["S", "8f", 0.164, 0.095, 0.0553], ["S", "8f", 0.184, 0.4941, 0.4987], ["S", "8f", 0.2037, 0.2376, 0.7649], ["S", "8f", 0.2344, 0.1366, 0.502]], "relaxed_in": "r²SCAN+rVV10", "starting_structure": "a measured one from the Crystallography Open Database"}, "ground_state": {"method": "r²SCAN+rVV10", "program": "dft", "energy_above_hull_meV_per_atom": 3, "magnetic_order": "none"}, "notes_on_the_results": {"notes": ["Without the coupling, neither edge is a threefold level that lies clear of the other bands, so no split-off energy is given."]}, "run_times": {"this_property": ["r²SCAN single point, 2 runs (64 atoms): 15 s (6 k-points) and 17 s (30 k-points) on 16 vCPUs.", "r²SCAN single point with band energies, 2 runs (64 atoms, 6 k-points): 46 s (bands at 22 k-points) and 54 s (bands at 24 k-points) on 16 vCPUs (Intel Xeon).", "r²SCAN+SOC single point with band energies (64 atoms, 6 k-points, with a search for the band edges over many further k-points): 4.1 min on 16 vCPUs (Intel Xeon).", "Together these used 1.7 vCPU-hours."]}}